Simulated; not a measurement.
{"material": "amorphous SiO₂/largely crystalline HfO₂ with an oxide layer of 50% Ga and 50% In, at 10.9×10¹⁴ cations/cm²", "family": "thinner and thicker dipole layers between amorphous silica and largely crystalline hafnia", "design": {"dopant": "In", "codopant": "Ga", "share": 50, "cations": 12}, "added_cations_1e14_per_cm2": {"Ga": 5.44, "In": 5.44}, "method": "Learned potentials made this structure. NEP89 quenched the two films, and PET-MAD relaxed them, and then, with every mass set to 25 u, melted the middle of the stack at 5000 K, held it at 3200 K for 4.5 ps, cooled it to 1400 K in 9 ps and then to 100 K, and relaxed it. r²SCAN at 500 eV (PAW, Γ point, dipole correction) then relaxed it for up to 12 steps, towards 0.12 eV/Å. Atoms tagged 0 stayed where the potentials put them, and those tagged 2 moved as one body. The undoped stacks' and crystalline oxides' values were calculated beforehand in the DFT code, with the same PAW files. A threshold shift is the vacuum step of a blank, which is the same stack with a layer of HfO₂, less this stack's. The blank's layer has as many cations as this one. What HSE06 adds to the blank is taken from a blank with eight. No cell was tested for whether bonds still join the silica to the hafnia.", "check_against_measurements": "At this dose the method failed its check. With La, Al and Y, mean shifts from the blank were 0.37 V off, where predicting no shift gives 0.29, though the three came out in the measured order. From the stack with no layer, which wasn't the check's zero, they were 0.20 V off. The measured values were interpolated or scaled from other doses, and the other elements and quantities are unchecked at this one. No measured shift was compared for Ga. No measured shift was compared for In.", "limits": "There is no silicon channel, gate metal or fixed charge, and the layer was put at the interface by hand. The potentials have no explicit long-range electrostatics. PET-MAD's energies favour large dipoles more than r²SCAN's do, so it probably exaggerates differences between layers. The slab's free faces can set its gap. The melt's height is fixed by an assumed volume for each oxide, which the added thickness mostly repeats.", "note": "This is one small glass. Its step scatters from glass to glass by 0.6 to 1.2 V, depending on the layer, so only the mean of many is a prediction. A state's shares are as the DFT code divides it among the atoms, and another division would give other shares.", "zero_of_the_shifts": "The blank only adds HfO₂ to HfO₂, which should shift nothing, yet its vacuum step lies 0.41 ± 0.05 V from that of the stack with no layer, for an unknown cause. So the zero of these shifts is unsure by about that much, and those from the blank were mostly more negative than the measured ones. This layer's mean shift is negative from the blank and positive from the stack with no layer, so the calculation doesn't show which way it moves a threshold.", "threshold_shift_of_all_cells_V": {"mean": -0.045, "standard_error": 0.074, "cells": 126, "mean_from_the_stack_with_no_layer": 0.359}, "r2SCAN": {"vacuum_step_hafnia_less_silica_eV": -1.437, "slab_gap_eV": 3.129, "highest_filled_state_shares": {"O": 0.93, "Si": 0.0, "Hf": 0.04, "Ga": 0.01, "In": 0.01}, "lowest_empty_state_shares": {"O": 0.56, "Si": 0.06, "Hf": 0.03, "Ga": 0.06, "In": 0.29}, "threshold_shift_V": 0.369, "largest_force_left_eV_per_angstrom": 0.054, "dopants": {"Ga": {"effective_coordination_number": 4.05, "oxygen_bond_angstrom": 1.864, "share_of_its_oxygens_on_Si": 0.35, "share_of_its_oxygens_on_Hf": 0.65}, "In": {"effective_coordination_number": 4.62, "oxygen_bond_angstrom": 2.123, "share_of_its_oxygens_on_Si": 0.6, "share_of_its_oxygens_on_Hf": 0.4}}, "Si_O_Si_bridges": 38, "oxygens_on_one_Si": 20, "O_O_bonds": 0}, "structure_from_the_learned_potentials": {"cell_angstrom": [10.5, 10.5, 30.0], "elements": "O O Si O Si O Si O O O O Si O Si O O Si O O O O O O Si O O O O Si O O O Si Si Si O O Si O O Si O Si O O Si Si O O Si O Si Si O Si Si O O O O O O O O O O O Si O O Si Si Hf O O Hf O Hf Hf O O O O O O Hf O Hf O O O O O Hf Hf O Hf Hf O O Hf Hf O O Hf Hf Hf O O Hf O Hf O O O O O O Hf Hf O O O Hf O Hf O O O O O O O O O O O O Hf O O O Hf Hf O Ga O In O O O O O O Ga O In O In O O In O Ga In O O O Ga Ga O In Ga O", "tags": "111000110001001010101111110011110111101001001100010100001011100110110101222222112212222211212222122111211211212111222212121211211121111121121121111111111111111111111111111111", "positions_angstrom": [[5.216, 2.083, 12.603], [3.028, 5.285, 10.303], [1.488, 5.953, 10.696], [10.055, 2.446, 9.116], [4.059, 4.326, 6.166], [10.076, 6.903, 7.958], [1.507, 5.764, 13.861], [0.092, 2.926, 11.613], [9.13, 8.247, 6.08], [6.52, 6.773, 7.921], [8.006, 0.011, 6.012], [4.457, 8.89, 10.77], [5.602, 4.932, 6.1], [1.937, 6.441, 5.858], [1.414, 7.338, 9.876], [5.473, 0.71, 6.749], [7.244, 9.316, 13.641], [7.048, 4.171, 8.153], [10.143, 8.716, 11.213], [9.766, 10.467, 7.864], [0.367, 0.331, 12.526], [5.577, 8.051, 10.001], [3.534, 9.569, 9.6], [2.814, 0.53, 9.523], [4.828, 3.456, 9.593], [7.637, 3.187, 13.353], [3.003, 5.303, 5.32], [2.064, 6.485, 7.484], [0.1, 10.255, 11.031], [9.197, 0.489, 10.445], [2.029, 3.121, 9.49], [3.057, 5.133, 13.873], [3.913, 1.186, 6.593], [8.732, 7.896, 11.316], [6.386, 4.04, 9.657], [5.09, 10.146, 11.583], [1.419, 6.182, 12.265], [9.46, 9.825, 6.374], [6.185, 5.494, 10.426], [7.665, 1.368, 8.206], [1.809, 9.397, 6.116], [8.157, 7.799, 9.803], [6.841, 5.403, 7.098], [6.835, 9.361, 8.125], [8.968, 6.448, 11.973], [0.487, 3.302, 10.109], [6.793, 7.977, 8.98], [0.389, 10.054, 5.591], [3.007, 0.001, 5.883], [4.218, 0.902, 12.118], [3.948, 2.685, 5.874], [3.355, 4.022, 9.188], [1.074, 7.456, 8.319], [0.328, 6.162, 5.553], [9.141, 1.09, 8.881], [9.542, 6.713, 6.431], [0.319, 4.765, 14.279], [3.537, 4.511, 7.647], [7.451, 3.282, 10.613], [5.366, 3.169, 14.972], [0.398, 4.944, 10.057], [3.166, 1.264, 8.038], [1.465, 8.93, 7.679], [5.738, 4.714, 12.867], [3.788, 7.804, 11.771], [2.218, 7.992, 5.354], [1.25, 0.182, 9.956], [5.992, 3.211, 13.472], [8.254, 5.712, 6.318], [3.387, 1.381, 10.8], [6.946, 0.243, 7.255], [2.681, 4.66, 17.828], [9.983, 8.878, 24.242], [2.98, 2.381, 22.673], [8.229, 4.785, 24.669], [8.232, 0.971, 23.154], [9.978, 2.383, 22.671], [4.731, 0.971, 23.157], [8.02, 7.027, 18.967], [6.691, 2.594, 18.023], [2.98, 7.628, 22.657], [1.232, 10.023, 24.674], [8.141, 5.826, 21.011], [8.235, 10.027, 24.675], [9.982, 5.101, 22.854], [6.482, 8.88, 24.246], [6.48, 10.355, 22.865], [1.233, 6.216, 23.137], [3.354, 8.432, 19.38], [8.204, 3.406, 20.094], [4.728, 10.026, 24.68], [2.152, 2.589, 14.94], [9.987, 7.629, 22.654], [2.982, 3.634, 24.255], [6.481, 3.637, 24.25], [8.229, 2.341, 24.626], [2.867, 9.977, 20.554], [9.98, 3.635, 24.253], [9.983, 10.355, 22.858], [0.042, 10.091, 15.558], [5.133, 8.577, 18.092], [9.86, 4.7, 20.604], [4.733, 2.339, 24.63], [2.562, 3.438, 18.949], [6.636, 9.548, 20.751], [1.232, 0.97, 23.153], [8.907, 2.258, 18.397], [4.86, 3.316, 20.45], [1.231, 7.58, 24.613], [9.933, 9.99, 20.645], [1.232, 4.779, 24.67], [3.339, 4.507, 20.714], [6.967, 7.896, 17.436], [1.056, 8.121, 17.713], [6.482, 5.102, 22.849], [8.234, 7.586, 24.608], [6.477, 2.382, 22.67], [2.983, 5.099, 22.856], [1.535, 7.169, 19.472], [8.232, 6.22, 23.135], [6.332, 10.29, 18.989], [4.733, 4.783, 24.671], [1.344, 5.553, 21.007], [2.981, 8.877, 24.245], [1.11, 8.7, 20.648], [1.038, 10.179, 17.302], [1.227, 2.336, 24.627], [1.28, 5.097, 17.096], [2.405, 0.424, 18.777], [6.796, 5.341, 18.72], [6.483, 7.632, 22.656], [0.573, 1.853, 17.292], [8.203, 0.473, 21.088], [4.735, 10.44, 21.109], [10.08, 6.239, 19.338], [8.961, 3.651, 17.032], [4.735, 7.586, 24.608], [8.589, 8.586, 20.162], [6.494, 4.437, 20.491], [2.981, 10.354, 22.861], [0.007, 3.043, 19.609], [6.179, 7.835, 19.802], [4.732, 6.218, 23.136], [1.448, 0.811, 14.317], [3.212, 0.434, 13.312], [1.399, 1.98, 19.059], [4.772, 5.78, 21.082], [0.202, 3.449, 15.831], [10.057, 0.253, 18.834], [3.845, 4.353, 16.784], [3.044, 5.792, 18.968], [7.884, 0.367, 13.702], [5.125, 10.297, 16.813], [10.009, 1.842, 14.545], [6.377, 0.874, 17.494], [8.139, 8.678, 14.852], [4.161, 9.332, 15.207], [1.234, 0.784, 21.032], [7.75, 4.89, 11.955], [8.153, 0.837, 16.872], [4.188, 7.815, 16.589], [6.763, 4.274, 16.787], [5.701, 9.131, 13.942], [7.74, 7.213, 15.879], [9.12, 1.862, 12.586], [1.349, 7.052, 14.862], [6.963, 5.675, 15.375], [7.638, 8.709, 12.195], [3.573, 3.788, 15.059], [8.91, 0.368, 15.295], [2.434, 10.312, 15.81], [4.531, 5.934, 11.785], [0.476, 6.793, 16.442], [9.223, 6.828, 16.944]]}, "structure_after_r2SCAN": {"cell_angstrom": [10.5, 10.5, 30.0], "elements": "O O Si O Si O Si O O O O Si O Si O O Si O O O O O O Si O O O O Si O O O Si Si Si O O Si O O Si O Si O O Si Si O O Si O Si Si O Si Si O O O O O O O O O O O Si O O Si Si Hf O O Hf O Hf Hf O O O O O O Hf O Hf O O O O O Hf Hf O Hf Hf O O Hf Hf O O Hf Hf Hf O O Hf O Hf O O O O O O Hf Hf O O O Hf O Hf O O O O O O O O O O O O Hf O O O Hf Hf O Ga O In O O O O O O Ga O In O In O O In O Ga In O O O Ga Ga O In Ga O", "tags": "111000110001001010101111110011110111101001001100010100001011100110110101222222112212222211212222122111211211212111222212121211211121111121121121111111111111111111111111111111", "positions_angstrom": [[5.368, 2.091, 12.482], [3.079, 5.271, 10.288], [1.543, 5.935, 10.641], [10.055, 2.446, 9.116], [4.059, 4.326, 6.166], [10.076, 6.903, 7.958], [1.693, 5.822, 13.768], [0.236, 2.917, 11.582], [9.13, 8.247, 6.08], [6.52, 6.773, 7.921], [8.006, 0.011, 6.012], [4.506, 8.885, 10.768], [5.602, 4.932, 6.1], [1.937, 6.441, 5.858], [1.477, 7.329, 9.85], [5.473, 0.71, 6.749], [7.443, 9.379, 13.525], [7.048, 4.171, 8.153], [10.243, 8.71, 11.053], [9.766, 10.467, 7.864], [0.497, 0.29, 12.451], [5.584, 8.009, 9.994], [3.551, 9.553, 9.616], [2.857, 0.523, 9.508], [4.865, 3.439, 9.581], [7.784, 3.208, 13.282], [3.003, 5.303, 5.32], [2.064, 6.485, 7.484], [0.173, 10.256, 10.964], [9.241, 0.498, 10.444], [2.071, 3.114, 9.452], [3.241, 5.154, 13.69], [3.913, 1.186, 6.593], [8.832, 7.912, 11.214], [6.409, 4.055, 9.663], [5.236, 10.163, 11.461], [1.503, 6.216, 12.194], [9.46, 9.825, 6.374], [6.184, 5.497, 10.438], [7.665, 1.368, 8.206], [1.809, 9.397, 6.116], [8.189, 7.78, 9.737], [6.841, 5.403, 7.098], [6.835, 9.361, 8.125], [9.058, 6.484, 11.91], [0.542, 3.298, 10.063], [6.793, 7.977, 8.98], [0.389, 10.054, 5.591], [3.007, 0.001, 5.883], [4.373, 0.908, 12.02], [3.948, 2.685, 5.874], [3.4, 4.014, 9.184], [1.074, 7.456, 8.319], [0.328, 6.162, 5.553], [9.141, 1.09, 8.881], [9.542, 6.713, 6.431], [0.502, 4.865, 14.243], [3.537, 4.511, 7.647], [7.51, 3.32, 10.592], [5.547, 3.091, 14.887], [0.437, 4.94, 10.008], [3.166, 1.264, 8.038], [1.465, 8.93, 7.679], [5.842, 4.705, 12.86], [3.864, 7.838, 11.818], [2.218, 7.992, 5.354], [1.286, 0.228, 9.88], [6.148, 3.185, 13.389], [8.254, 5.712, 6.318], [3.458, 1.384, 10.762], [6.946, 0.243, 7.255], [2.972, 4.73, 17.669], [10.368, 9.068, 24.004], [3.365, 2.571, 22.436], [8.614, 4.975, 24.431], [8.617, 1.161, 22.916], [10.363, 2.573, 22.433], [5.116, 1.161, 22.919], [8.361, 7.136, 18.764], [6.986, 2.695, 17.873], [3.365, 7.819, 22.419], [1.616, 10.213, 24.436], [8.511, 5.964, 20.785], [8.62, 10.217, 24.437], [10.367, 5.292, 22.617], [6.867, 9.07, 24.008], [6.865, 10.546, 22.627], [1.618, 6.407, 22.899], [3.727, 8.525, 19.207], [8.549, 3.52, 19.928], [5.113, 10.217, 24.442], [2.355, 2.641, 14.731], [10.372, 7.819, 22.417], [3.367, 3.824, 24.017], [6.866, 3.828, 24.012], [8.614, 2.531, 24.388], [3.244, 10.09, 20.34], [10.365, 3.826, 24.015], [10.368, 10.546, 22.621], [0.291, 10.119, 15.445], [5.472, 8.674, 17.875], [10.23, 4.825, 20.385], [5.118, 2.529, 24.393], [2.891, 3.518, 18.8], [7.0, 9.685, 20.525], [1.616, 1.16, 22.915], [9.214, 2.31, 18.285], [5.227, 3.434, 20.262], [1.616, 7.771, 24.375], [10.293, 10.062, 20.473], [1.617, 4.969, 24.433], [3.709, 4.612, 20.526], [7.266, 7.952, 17.212], [1.374, 8.192, 17.551], [6.866, 5.293, 22.611], [8.619, 7.777, 24.37], [6.862, 2.572, 22.432], [3.368, 5.29, 22.619], [1.928, 7.282, 19.287], [8.617, 6.41, 22.897], [6.657, 10.393, 18.764], [5.118, 4.974, 24.433], [1.714, 5.697, 20.804], [3.366, 9.068, 24.007], [1.493, 8.823, 20.46], [1.33, 10.246, 17.166], [1.612, 2.526, 24.39], [1.554, 5.151, 16.973], [2.752, 0.496, 18.57], [7.148, 5.443, 18.525], [6.868, 7.822, 22.418], [0.892, 1.92, 17.147], [8.581, 0.617, 20.855], [5.106, 10.581, 20.891], [10.448, 6.348, 19.128], [9.263, 3.716, 16.925], [5.12, 7.776, 24.37], [8.951, 8.705, 19.945], [6.852, 4.556, 20.309], [3.366, 10.544, 22.623], [0.342, 3.152, 19.416], [6.546, 7.96, 19.606], [5.117, 6.408, 22.898], [1.625, 0.839, 14.184], [3.414, 0.39, 13.226], [1.732, 2.051, 18.914], [5.136, 5.906, 20.854], [0.457, 3.466, 15.703], [10.383, 0.337, 18.677], [4.092, 4.428, 16.586], [3.397, 5.874, 18.766], [8.034, 0.436, 13.622], [5.429, 10.384, 16.593], [10.211, 1.866, 14.428], [6.638, 1.003, 17.289], [8.415, 8.757, 14.69], [4.361, 9.427, 15.038], [1.615, 0.949, 20.795], [7.805, 4.95, 11.922], [8.44, 0.91, 16.749], [4.441, 7.916, 16.429], [7.138, 4.352, 16.634], [5.92, 9.116, 13.826], [8.054, 7.257, 15.682], [9.239, 1.887, 12.515], [1.642, 7.12, 14.752], [7.33, 5.699, 15.158], [7.8, 8.806, 12.068], [3.791, 3.793, 14.905], [9.143, 0.361, 15.178], [2.68, 10.434, 15.684], [4.532, 5.919, 11.854], [0.778, 6.835, 16.33], [9.517, 6.924, 16.788]]}, "run_times": ["melt and quench of 2 cells with the learned potential PET-MAD, 64 runs (174 atoms): 2,272 to 5,808 s each on 4 vCPUs (AMD EPYC, Intel Xeon).", "r²SCAN relaxation, 127 runs (174 atoms): 98 to 1,355 s each on 16 vCPUs (AMD EPYC, Intel Xeon).", "HSE06 single point, 4 runs (174 atoms): 565 to 763 s each on 16 vCPUs (AMD EPYC)."]}